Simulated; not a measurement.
{"formula": "MgTiPdAu", "space_group": "F-43m", "property": "optical response and colour of a metal", "method": {"name": "r²SCAN", "program": "dft", "known_error": "In our tests on 21 metals, its reflectance near 633 nm missed the measured one by 4 percentage points in the median, but by 19 to 28 in copper, TiN and AuAl₂, and in an earlier test by 38 in VN."}, "notes": ["The spectrum is that of independent particles, without local fields or spin–orbit coupling. The free electrons' damping isn't calculated, but taken as 0.1 eV. The transitions between bands are smeared by 0.1 eV, and their lifetimes, which would smooth peaks and dips, are left out.", "A reflectance is a flat surface's at normal incidence, and the colour is that of its mirror reflection in daylight. They and ε are means over polarisations. The film is free-standing and has that mean ε, and the sunlight is AM1.5G. The sphere is far smaller than the wavelength, and a value for a range is a mean over photon energy. The dip is the lowest clear local minimum from 390 to 750 nm, and its place is only rough.", "r²SCAN puts the filled d bands of Au too high, so any transitions from them begin too low, in a true metal by some tenths of an eV.", "The lowest plasmon is taken as the first energy at which ε₁ rises through zero with an ε₂ under 2, or under 5 if that zero is sharp. The strongest peak of energy loss can lie far higher. Over 8 eV ε₁ often grazes zero, so the plasmon can be many eV wide, and another zero could have counted. Its energy hasn't been tested against measurement."], "values": {"unscreened_plasma_energy_of_free_electrons_eV": 4.86, "lowest_plasmon_eV": 10.43, "interband_onset_eV": null, "reflectance_percent": {"450 nm": 49, "550 nm": 42, "633 nm": 49, "650 nm": 50}, "permittivity_at_633_nm": {"ε1": -0.9, "ε2": 14}, "dip_in_reflectance": {"wavelength_nm": 530, "reflectance_percent": 39}, "interband_ε2": {"0.5 eV": 74, "0.75 eV": 28, "1 eV": 19, "1.25 eV": 17, "1.5 eV": 15, "2 eV": 14, "3 eV": 11, "5 eV": 6.9}, "plasmonic_quality_−ε1/ε2_at_633_nm": 0.06, "colour_CIELAB": {"L*": 73, "a*": 9, "b*": -3, "C*": 9}, "sunlight_absorbed_by_an_opaque_piece_percent": 42, "daylight_through_a_10_nm_film_percent": 35, "absorption_of_a_small_sphere_in_water_um2_per_um3": {"400 to 700 nm": 19, "700 to 1350 nm": 7.6}, "mean_interband_ε2_from_800_to_2500_nm": 25}, "structure": {"cell": {"a": 6.398}, "sites": [["Mg", "4a", 0, 0, 0], ["Ti", "4b", 0.5, 0.5, 0.5], ["Pd", "4c", 0.25, 0.25, 0.25], ["Au", "4d", 0.75, 0.75, 0.75]], "relaxed_in": "r²SCAN", "starting_structure": "a calculated one from the Alexandria database"}, "ground_state": {"method": "r²SCAN", "program": "dft", "energy_above_hull_meV_per_atom": 54, "magnetic_order": "none"}, "notes_on_the_results": {"notes": ["The mean ε₁ first rises through zero at 2.25 eV, but with an ε₂ of 10 that is too damped to count as a plasmon. The lowest zero that is sharp, or has little loss, is the plasmon at 10.43 eV.", "Up to 8 eV, the mean ε₂ of the transitions between bands has local peaks of 15 at 2.6 eV and 9.0 at 5.3 eV. It is already over 1 at 0.3 eV, the lowest energy that is looked at, so no onset is given. A clear window, in which it stays under 1 just above the plasmon, is looked for only where the plasmon lies under 5 eV.", "Between 0.5 and 5 eV, a small sphere of it in water absorbs with its most prominent peak at 4.88 eV, where its cross-section for each volume is 68 μm² per μm³ and ε is −0.80 + 6.6i. The sphere's plasmon needs ε₁ near −3.5 and a small ε₂."]}, "run_times": {"this_property": ["r²SCAN single point with independent-particle optics (4 atoms, 1,024 k-points, 62 bands, k·p interpolation between the k-points): 36 s on 4 vCPUs (Intel Xeon)."]}}